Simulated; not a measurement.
{"formula": "Y2Al3Ge", "space_group": "Pmm2", "property": "plasma frequency and Fermi velocity", "method": {"name": "r²SCAN", "program": "The DFT code and BoltzTraP2 26.3.1", "known_error": "In our tests on 28 metals, its plasma frequencies missed the measured ones by 13% in the median and were mostly too high, most of all in the magnets Fe and FeSn, at 1.7 and 2.6 times the measured."}, "notes": ["BoltzTraP2 interpolated the bands from 680 irreducible k-points. The sums over the Fermi surface are at 300 K, without spin–orbit coupling. The plasma frequency is Drude's, unscreened. All electrons are taken to have one mean free path λ, which isn't calculated. Correlations that make electrons heavier are left out."], "structure": {"cell": {"a": 4.049, "b": 4.28, "c": 7.416}, "sites": [["Y", "1a", 0, 0, 0], ["Y", "1b", 0, 0.5, 0.4901], ["Al", "1c", 0.5, 0, 0.3282], ["Al", "1c", 0.5, 0, 0.6637], ["Al", "1d", 0.5, 0.5, 0.8301], ["Ge", "1d", 0.5, 0.5, 0.1607]], "relaxed_in": "r²SCAN", "starting_structure": "a calculated one from the Alexandria database"}, "values": {"plasma_frequency_eV": 3.64, "rms_fermi_velocity_1e5_m_per_s": 5.54, "resistivity_times_mean_free_path_1e-16_ohm_m2": 22.0, "lowest_plasma_frequency_eV": 3.01, "highest_plasma_frequency_eV": 3.99, "resistivity_times_mean_free_path_along_best_axis_1e-16_ohm_m2": 18.9, "resistivity_times_mean_free_path_along_worst_axis_1e-16_ohm_m2": 29.7}, "ground_state": {"method": "r²SCAN", "program": "dft", "energy_above_hull_meV_per_atom": 54, "magnetic_order": "none"}, "notes_on_the_results": {"notes": ["The plasma frequency is 3.99 eV along c, 3.85 along b and 3.01 along a, with a root mean square of 3.64. On their own k-mesh, these sums have 0.35 states per eV and atom at the Fermi level.", "The resistivity times λ is 18.9 × 10⁻¹⁶ Ω m² along c, 20.0 along b and 29.7 along a, with a harmonic mean of 22.0."]}, "run_times": {"this_property": ["r²SCAN single point with band energies (6 atoms, 336 k-points, bands at 115 k-points): 14 s on 4 vCPUs (AMD EPYC).", "r²SCAN single point with band energies, 4 runs (6 atoms, 336 k-points): from 9 s (bands at 276 k-points) to 12 s (bands at 320 k-points) on 16 vCPUs (AMD EPYC), summing to 41 s.", "BoltzTraP2, band interpolation and Boltzmann transport, 3 runs (6 atoms, 5 bands): from 5 s (115 irreducible k-points) to 8 s (680 irreducible k-points) on 4 vCPUs (AMD EPYC), summing to 19 s.", "Together these used 13 vCPU-minutes."]}}